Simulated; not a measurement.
{"formula": "CrMnCo2", "space_group": "P4/mmm", "property": "relaxed structure and formation energy", "method": {"name": "r²SCAN", "program": "dft", "known_error": "On magnetic metals in our tests, it missed measured formation enthalpies by 0.08 eV per atom and volumes by 2% on average. Its competing phases and elements may have used any of our builds. Put on one zero, their energies agreed within 0.13 meV per atom in nine of ten, but about one magnetic run in fifty ended in another state."}, "notes": ["A learned potential took the relaxation's first steps, and DFT finished it. No distortion of lower symmetry was looked for, except any that an order of spins or orbitals brings, so the crystal may be unstable against one.", "The hull is built from a list of measured and predicted phases of these elements, in the same method. Most of those were relaxed by a learned potential and then loosely by DFT, which in a few left the potential's cell as it was.", "In our tests the cohesive energies of 22 transition metals missed by 0.4 eV per atom on average, and a compound carries its elements' errors in proportion.", "The states at the Fermi level are averaged over about 0.1 eV.", "r²SCAN puts the magnetic metals Cr, Fe and Co too low in energy beside many of their compounds, so one that has been made can seem unstable, most of all where that element is among its competing phases. In our tests, the formation energies of CoSb, Co₂P, Zr₂Co, HfCo₂, FeGe, FeSi and Cr₃Si lay about 0.1 to 0.2 eV per atom above measured ones, but those of Pt's alloys with Cr or Fe (CrPt₃, FePt, FePt₃ and Fe₃Pt) lay about as far below.", "r²SCAN can give a metal moments that are too large, or that the real one lacks, and can choose the wrong order."], "caution": "Some of these results are doubtful; see the notes after them.", "structure": {"cell": {"a": 4.012, "c": 2.843}, "sites": [["Cr", "1a", 0, 0, 0], ["Mn", "1c", 0.5, 0.5, 0], ["Co", "2e", 0, 0.5, 0.5]], "relaxed_in": "r²SCAN", "before_relaxation": {"source": "a calculated one from the Alexandria database", "space_group": "Cmmm", "cell": {"a": 4.931, "b": 7.07, "c": 2.475}, "sites": [["Cr", "2a", 0, 0, 0], ["Mn", "2b", 0.5, 0, 0], ["Co", "4f", 0.25, 0.25, 0.5]]}}, "values": {"formation_energy_eV_per_atom": 0.056, "energy_above_hull_meV_per_atom": 169, "cohesive_energy_eV_per_atom": 3.99, "band_gap_eV": 0.0, "states_at_fermi_level_per_eV_per_atom": 0.9, "unenhanced_sommerfeld_coefficient_mJ_per_K2_per_mol_of_atoms": 2.11, "density_g_per_cm3": 8.16, "volume_Å3_per_atom": 11.44, "magnetic_order": "ferromagnetic", "kind_of_order_is_decided_in_this_method": true, "net_moment_μB_per_formula_unit": 7.04, "dimensions_of_bonding": 3, "is_polar": false, "nearest_neighbours_Å": {"Cr–Co": 2.46, "Mn–Co": 2.46}, "neighbours": {"Cr": "8 Co at 2.46 Å, 4 Mn at 2.84 Å and 2 Cr at 2.84 Å", "Mn": "8 Co at 2.46 Å, 4 Cr at 2.84 Å and 2 Mn at 2.84 Å", "Co": "4 Cr at 2.46 Å, 4 Mn at 2.46 Å and 6 Co at 2.84 Å"}, "lowest_mixture_of_other_formulas": [{"formula": "MnCo2", "space_group": "Cmmm", "share_of_atoms": 0.75, "formation_energy_eV_per_atom": -0.151, "structure_is_from": "our own calculations"}, {"formula": "Cr", "share_of_atoms": 0.25}], "energy_above_that_mixture_meV_per_atom": 169}, "notes_on_the_results": {"notes": ["The crystal's relaxation moved far from the starting structure.", "The crystal's relaxation began in space group Cmmm with 4 atoms in the primitive cell, and ended within 0.03 Å of the higher symmetry of space group P4/mmm.", "The formation energy is relative to antiferromagnetic bcc Cr, antiferromagnetic δ-Mn (lower in r²SCAN than its usual form) and ferromagnetic fcc Co (lower in r²SCAN than its usual form).", "Another structure of this formula, one from Alexandria in space group P4/mmm too, with much the same sites but 4% larger in volume, lies 28 meV per atom below the crystal. That structure has a formation energy of 0.028 eV per atom and 12.0 Å³ per atom, and is listed with 4 atoms in its primitive cell. On its own mesh of k-points, that structure's gap is zero in r²SCAN."]}, "run_times": {"relaxation_and_ground_state": ["The learned potential PET-OMat, first guess at the structure, which DFT may not use (4 atoms): 11 s on 4 vCPUs (AMD EPYC).", "r²SCAN single point, 2 runs (4 atoms, spin-polarised): 84 s (224 k-points) and 99 s (686 k-points, light settings) on 4 vCPUs (Intel Xeon).", "r²SCAN relaxation, 11 runs (4 atoms, spin-polarised): from 6 s (810 k-points, 5 steps) to 60 s (800 k-points, 12 steps) on 16 vCPUs, summing to 4.2 min.", "r²SCAN relaxation, 2 runs (4 atoms, 784 k-points, spin-polarised, 4 steps): 15 to 39 s each on 4 vCPUs (Intel Xeon).", "r²SCAN single point, 25 runs (spin-polarised, light settings): from 8 s (4 atoms, 700 k-points) to 45 s (8 atoms, 7×7×7 k-mesh) on 4 vCPUs (Intel Xeon), summing to 6.7 min.", "r²SCAN single point with band energies (4 atoms, 4,608 k-points, bands at 385 k-points, spin-polarised): 7 s on 16 vCPUs (AMD EPYC).", "Together these used 1.9 vCPU-hours."]}}